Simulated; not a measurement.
{"formula": "TiTaAlC", "space_group": "P-6m2", "property": "orbital make-up of the electronic states", "method": {"name": "r²SCAN, with Löwdin's projections of the states", "program": "our DFT code", "known_error": "In our tests on 61 crystals, our DFT code and VASP agreed within 0.05 eV on a centre and 1 point on a share nine times in ten, but another choice of orbitals often changes a share by 10 to 60% of itself, and typically moves a centre by 0.1 eV, or by 0.3 for an early metal's d and 0.7 for a metal's p."}, "notes": ["Our DFT code projects the states on free atoms' orbitals, made orthogonal by Löwdin's method, and our own script averages over energy, so counts and shares are approximate.", "A shell's centre is the mean energy of the middle 80% of its filled states, over all its element's atoms, and its marks are the means around their 10% and 90% points. Its count includes its share of the bonds, so a formally empty shell has one too.", "Energies are from the Fermi level, and states are counted down to −17 eV. A shell may have gaps between its marks, so its centre is a mean and needn't be a level. Weight in a distant band can pull a mark far out, and the centre too.", "Densities of states are of both spins, and are converged to about 5%, except beside narrow peaks and in dips. Those at the Fermi level are averaged over about 0.1 eV, so beside a steep edge they take in its tail.", "The rest of the states lies in shells that aren't named, such as most elements' outer s, or in no orbital, as between the atoms. Most metals' empty p shells aren't projected on, so their neighbours' counts and shares take in part of that weight.", "These states are calculated without spin–orbit coupling, which would split Ta 5d."], "values": {"filled_shells": {"Ti 3d": {"electrons_per_atom": 2.8, "centre_eV": -2.56, "lower_mark_eV": -6.6, "upper_mark_eV": -0.5}, "Ta 5d": {"electrons_per_atom": 3.9, "centre_eV": -3.26, "lower_mark_eV": null, "upper_mark_eV": -0.9}, "Al 3p": {"electrons_per_atom": 2.3, "centre_eV": -3.05, "lower_mark_eV": -6.9, "upper_mark_eV": -1.1}, "C 2p": {"electrons_per_atom": 3.3, "centre_eV": -4.31, "lower_mark_eV": -6.0, "upper_mark_eV": -2.7}}, "states_at_the_fermi_level_per_eV_per_atom": 0.33, "mean_states_per_eV_per_atom_in_ranges_from_the_fermi_level": {"−1.5 to 0 eV": 0.41, "−0.3 to 0 eV": 0.26, "0 to 0.3 eV": 0.39, "0 to 1.5 eV": 0.45}, "shares_at_the_fermi_level_percent": {"Ti 3d": 55, "Ta 5d": 28, "Al 3p": 9, "C 2p": 3, "the rest": 5}, "states_at_the_fermi_level_per_eV_per_atom_of_its_element": {"Ti 3d": 0.73, "Ta 5d": 0.37, "Al 3p": 0.12, "C 2p": 0.035}}, "structure": {"cell": {"a": 3.058, "c": 13.832}, "sites": [["Ti", "2g", 0, 0, 0.337], ["Ta", "2h", "1/3", "2/3", 0.1619], ["Al", "1a", 0, 0, 0], ["Al", "1d", "1/3", "2/3", 0.5], ["C", "2i", "2/3", "1/3", 0.2546]], "relaxed_in": "r²SCAN", "starting_structure": "a calculated one from the Open Quantum Materials Database"}, "ground_state": {"method": "r²SCAN", "program": "our DFT code", "energy_above_hull_meV_per_atom": 0, "magnetic_order": "none"}, "notes_on_the_results": {"notes": ["Part of Ta 5d lies far down, among the s bands, which pull its lower mark down to −7.9 eV, so that isn't given as a value.", "Within 1.5 eV of the Fermi level the density of states, per eV and atom and averaged over about 0.1 eV, is highest (0.90) at the upper end of that range. Within 1.5 eV of the Fermi level it is lowest (0.23) at −0.25 eV."]}, "run_times": {"this_property": ["Our DFT code, r²SCAN single point with density of states (8 atoms, 507 k-points, 3,125-point k-mesh for the density of states): 41 s on 4 vCPUs (AMD EPYC)."]}}